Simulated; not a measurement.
{"formula": "Ti4Co4Ge7", "space_group": "I4/mmm", "property": "plasma frequency and Fermi velocity", "method": {"name": "r²SCAN", "program": "The DFT code and BoltzTraP2 26.3.1", "known_error": "In our tests on 28 metals, its plasma frequencies missed the measured ones by 13% in the median and were mostly too high, most of all in the magnets Fe and FeSn, at 1.7 and 2.6 times the measured."}, "notes": ["BoltzTraP2 interpolated the bands from 2615 irreducible k-points. The sums over the Fermi surface are at 300 K, without spin–orbit coupling. The plasma frequency is Drude's, unscreened. All electrons are taken to have one mean free path λ, which isn't calculated. Correlations that make electrons heavier are left out.", "The remaining notes are on the crystal's structure and ground state.", "r²SCAN puts the magnetic metals Cr, Fe and Co too low in energy beside many of their compounds, so one that has been made can seem unstable, most of all where that element is among its competing phases."], "structure": {"cell": {"a": 12.773, "c": 5.048}, "sites": [["Ti", "8h", 0.3631, 0.3631, 0], ["Ti", "8i", 0.1922, 0, 0], ["Co", "16k", 0.15, 0.65, 0.25], ["Ge", "4e", 0, 0, 0.251], ["Ge", "8h", 0.2033, 0.2033, 0], ["Ge", "8i", 0.4031, 0, 0], ["Ge", "8j", 0.215, 0.5, 0]], "relaxed_in": "r²SCAN", "starting_structure": "a calculated one from the Materials Project"}, "values": {"plasma_frequency_eV": 2.13, "rms_fermi_velocity_1e5_m_per_s": 2.05, "resistivity_times_mean_free_path_1e-16_ohm_m2": 24.0, "lowest_plasma_frequency_eV": 1.73, "highest_plasma_frequency_eV": 2.78, "resistivity_times_mean_free_path_along_best_axis_1e-16_ohm_m2": 15.1, "resistivity_times_mean_free_path_along_worst_axis_1e-16_ohm_m2": 34.1}, "ground_state": {"method": "r²SCAN", "program": "dft", "energy_above_hull_meV_per_atom": 16, "magnetic_order": "none"}, "notes_on_the_results": {"notes": ["The plasma frequency is 1.73 eV in the ab plane and 2.78 along c, with a root mean square of 2.13. On their own k-mesh, these sums have 0.57 states per eV and atom at the Fermi level.", "The resistivity times λ is 34.1 × 10⁻¹⁶ Ω m² in the ab plane and 15.1 along c, with a harmonic mean of 24.0."]}, "run_times": {"this_property": ["r²SCAN single point with band energies, 16 runs (30 atoms, 135 k-points): from 27 s (bands at 29 k-points) to 2.7 min (bands at 469 k-points) on 16 vCPUs (AMD EPYC), summing to 30 min.", "BoltzTraP2, band interpolation and Boltzmann transport, 6 runs (30 atoms): from 3 s (12 bands, 29 irreducible k-points) to 61 s (13 bands, 2,615 irreducible k-points) on 4 vCPUs, summing to 85 s.", "Together these used 8.0 vCPU-hours."]}}